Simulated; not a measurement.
{"formula": "ZnVFeO4", "space_group": "Fd-3m", "property": "random alloy", "of": {"alloy": "Zn(V1-xFex)2O4", "x": 0.5}, "method": {"name": "r²SCAN+U (U = 2.5 eV on Fe and 1 eV on V) on a special quasirandom cell of 56 atoms, at 0 K and without the entropy of mixing; the gap is HSE06's without spin–orbit coupling, from that cell's highest filled level to its lowest empty one", "program": "The DFT code, and icet 4.0 for the arrangement", "known_error": "In our tests on 44 magnetic insulators of 3d metals, HSE06 missed the measured gap, mostly an edge of absorption, by 0.7 eV on average, and was usually too wide."}, "notes": ["The gap is that of one small arrangement, whose outermost levels may lie on a few atoms, so it can differ in a larger cell.", "r²SCAN+U can choose the wrong magnetic order for an end member, or give one to a crystal that really has none.", "The distances are means over each shared site's 6 nearest atoms.", "The formation energy is relative to hcp Zn, Fe's fitted energy, V's fitted energy and O₂'s fitted energy."], "values": {"band_gap_eV": 2.09, "mixing_energy_meV_per_atom": 6.5, "interaction_parameter_eV_per_shared_site": 0.091, "formation_energy_eV_per_atom": -2.016, "net_spin_moment_μB_per_atom": 0.0, "mean_sizes_of_spin_moments_in_atomic_spheres_μB": {"Fe": 3.99, "V": 1.51, "O": 0.1}, "density_g_per_cm3": 5.23, "volume_Å3_per_atom": 10.71, "volume_above_vegards_law_percent": 0.1, "mean_nearest_neighbour_distances_Å": {"V–O": 2.02, "Fe–O": 2.03}}, "structure": {"origin_choice": 2, "cell": {"a": 8.433}, "sites": [["Zn", "8a", 0.125, 0.125, 0.125], [{"V": 0.5, "Fe": 0.5}, "16d", 0.5, 0.5, 0.5], ["O", "32e", 0.26, 0.26, 0.26]], "relaxed_in": "r²SCAN+U", "starting_structure": "one between the relaxed ZnV2O4 and ZnFe2O4, both begun in the structure of ZnV2O4, which is a measured one from the Crystallography Open Database"}, "ground_state": {"method": "r²SCAN+U", "program": "dft", "energy_above_hull_meV_per_atom": 7}, "notes_on_the_results": {"notes": ["The cell's spins were started in the antiferromagnetic order that was found for ZnFe2O4, with its ions' orbitals filled as in the end members. No other start was tried, so a lower state may exist, and a real alloy's spins may be disordered. The mixing energy is taken from each end member's own lowest state, which for ZnV2O4 is antiferromagnetic.", "The structure is the supercell's average, in ZnV2O4's symmetry, and the atoms lie up to 0.05 Å from its sites. A learned potential took the relaxation's first steps, and DFT finished it."]}, "run_times": {"this_property": ["r²SCAN+U single point (14 atoms, 4×4×4 k-mesh, spin-polarised): 6 s on 4 vCPUs (AMD EPYC 9R45).", "r²SCAN+U search for the lowest filling of the orbitals, 4 runs (spin-polarised, light settings): from 15 s to 15 min (both of those: 28 atoms, 8 k-points) on 4 vCPUs, summing to 20 min.", "r²SCAN+U single point, 15 runs: from 5 s (14 atoms, 4×4×4 k-mesh, light settings) to 64 s (14 atoms, 4×4×4 k-mesh, spin-polarised) on 4 vCPUs, summing to 6.3 min.", "r²SCAN+U single point (28 atoms, 32 k-points, spin-polarised, light settings): 12 s on 16 vCPUs (AMD EPYC).", "r²SCAN+U relaxation, 3 runs (14 atoms, 5×5×5 k-mesh, spin-polarised): from 17 s (3 steps) to 49 s (10 steps) on 4 vCPUs (Intel Xeon), summing to 1.8 min.", "r²SCAN+U relaxation, 2 runs (spin-polarised, 2 steps): 4 s (14 atoms, 288 k-points) and 4 s (28 atoms, 150 k-points) on one H100 GPU.", "r²SCAN+U relaxation (28 atoms, 36 k-points, spin-polarised, 9 steps): 30 s on 16 vCPUs (Intel Xeon).", "r²SCAN+U single point with band energies, 3 runs (28 atoms, 150 k-points, spin-polarised): from 41 s (bands at 10 k-points) to 87 s (bands at 54 k-points) on 4 vCPUs (AMD EPYC 9R45), summing to 2.9 min.", "The learned potential PET-OMat, first guess at the structure, which DFT may not use (28 atoms): 12 s on 4 vCPUs (AMD EPYC).", "r²SCAN+U single point, 11 runs (28 atoms): from 13 s (36 k-points, light settings) to 29 s (36 k-points, spin-polarised) on 4 vCPUs (AMD EPYC), summing to 3.7 min.", "r²SCAN+U single point, 23 runs (spin-polarised): from 8 s (28 atoms, 36 k-points, light settings) to 5.3 min (56 atoms, 96 k-points) on 16 vCPUs (AMD EPYC), summing to 10 min.", "r²SCAN+U relaxation, 11 runs (spin-polarised): from 18 s (28 atoms, 36 k-points, 2 steps) to 4.6 min (56 atoms, 3×3×3 k-mesh, 7 steps) on 16 vCPUs (AMD EPYC), summing to 11 min.", "r²SCAN+U single point with band energies, 4 runs (spin-polarised): from 33 s (28 atoms, 150 k-points, bands at 28 k-points) to 8.8 min (56 atoms, 96 k-points, bands at 96 k-points) on 16 vCPUs (AMD EPYC), summing to 17 min.", "The learned potential PET-OMat, relaxations of the shaken end members, with the choice of their supercell (56 atoms): 39 s on 4 vCPUs (Intel Xeon).", "icet and the learned potential PET-OMat, search for a special quasirandom structure, and its relaxation to start DFT from (56 atoms): 42 s on 4 vCPUs (Intel Xeon).", "r²SCAN+U relaxation, unconverged, 2 runs (56 atoms, 3×3×3 k-mesh, spin-polarised, 6 steps): 6.5 to 6.9 min each on 16 vCPUs (AMD EPYC).", "HSE06 single point with band energies (56 atoms, 12 k-points, bands at 1 k-point, spin-polarised): 3.0 min on 32 vCPUs (AMD EPYC).", "Together these used 18 vCPU-hours and 8 s of an H100.", "Its runs, timed or not, include those on its pure end members."]}}